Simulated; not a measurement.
{"subject": "Diffusion of Ti along the Σ9 (114)[1-10] symmetric tilt boundary of Cu (fcc)", "series": ["Solutes and the host's own atoms diffusing along the Σ9 (114)[1-10] symmetric tilt boundary of Cu (fcc), in which the moving element changes", "Diffusion of Ti along grain boundaries of Cu (fcc), in which the boundary changes", "Diffusion of Ti along the Σ9 (114)[1-10] symmetric tilt boundary of metals, in which the host changes"], "method": "Plane-wave PAW r²SCAN, at a cutoff of 450 eV, with no spin–orbit coupling, zero-point energy, tunnelling or entropy. The periodic cell has 216 sites and one defect, 10.1 Å from its images. Its size is fixed, as are the atoms at its second boundary, 11.5 Å away. The perfect crystal's cell has 108 sites, and meshes that are about as dense. A learned potential proposed the defect's forms and the hops between them, some of several atoms at once, within about 4.5 Å of the boundary. An optimiser of ours then relaxed on r²SCAN's forces the forms that might be lowest, and the forms and saddles of the lowest routes, aiming at 0.03 eV/Å, on 4 k-points and with a Gaussian smearing of 0.25 eV. It passed by those of the host's hops that the potential, corrected by the case's DFT results, put about 0.3 eV or more under their route's top. Hops in which atoms pass from site to site in a ring round the cell were left out. Each relaxed hop was traced from end to end, in steps that move no atom by more than about 1 Å, so a short one may have no points but its ends and its top. No frequencies were calculated. Each energy is a single point on 24 k-points, with a search for lower electronic states, extrapolated from a smearing of 0.15 eV. There the program solves a few k-points and interpolates to the rest, and the search's trials take a coarser mesh. The other methods are such single points on r²SCAN's deciding structures, on 24 k-points, scaled to their own volume of Cu: PBEsol (360 eV, lengths × 0.9964) and RPBE (360 eV, lengths × 1.0269). Lengths, charges and moments are r²SCAN's. A route is a chain of hops that carries Ti on without end, at least partly along the named direction, and its migration barrier is its highest point over that defect's lowest form. A guest and its vacancy or extra atom travel together, within about half the cell's width, so routes on which they part are left out. Each activation energy counts from the lowest state in its own cell, so where the boundary binds the mover it can have a higher one than the crystal and still carry more. An activation energy adds the cost of forming that defect from the lowest state of Ti in the same cell, with the host's atoms taken from or given to the perfect crystal.", "known_errors": "In random cases without a gap, a second search, twice as hard and on another potential, changed the easiest direction's value by 0.03 eV on average (2% of the mean value), and by over 0.1 eV in 4 of 32, and the other direction's by 0.02 eV on average (1% of the mean value), and by over 0.1 eV in 3 of 32. In tests, mostly of metals' grain boundaries, a new search in a cell of about twice the area changed the easiest direction's value by 0.15 eV on average (8% of the mean value), and by over 0.1 eV in 7 of 12, and the other direction's by 0.13 eV on average (6% of the mean value), and by over 0.1 eV in 3 of 11. One ordered boundary or interface at 0 K isn't a real one, which is more disordered and has many routes.", "lab_check": "This sort missed its lab check, of activation energies in metals. Differences between guests in one metal were off by 0.41 eV, or 148% of their measured size. Differences between metals' self-diffusion were off by 0.50 eV, or 54% of their measured size. Most guests' measurements are of the triple product, which includes segregation, and were compared with the route's top over the guest in the perfect crystal. The median of three of our higher-energy boundaries stood for a polycrystal. Each was taken in its easiest direction, though a real polycrystal needs the harder ones too.", "clean_boundary": {"method": "r²SCAN", "crystal": "fcc", "sigma": 9, "disorientation_deg": 38.94, "energy_J_m2": 0.664, "excess_volume_A": 0.12, "work_of_separation_J_m2": 3.12, "roomiest_hole_radius_A": 1.9, "roomiest_hole_radius_in_the_bulk_A": 1.79, "repeat_in_coincidence_cells": 1, "found_by": "A search of 12,279 trials on interatomic potentials, ranked by the learned PET-MAD, varied the grains' slide, the boundary's number of atoms and its repeat, at the crystal's composition. r²SCAN relaxed the lowest candidates, and this is the lowest of those that ended soundly, or the simplest that ties with it."}, "doubts": ["Some of these results are doubtful; see the notes after them."], "in_the_perfect_crystal": [{"defect": "Ti on a site", "searched": {"PET-MAD": {"starts": 5, "forms": 1}, "r²SCAN": {"forms": 1}}, "forms": [{"form": "A", "Ti": {"neighbours_A": {"Cu": [2.57, 2.57, 2.57, 2.57, 2.57, 2.57, 2.57, 2.57, 2.57, 2.57, 2.57, 2.58]}, "next_atom_beyond_those_A": 3.57, "Voronoi_volume_A3": 12.0, "from_the_nearest_Cu_site_A": 0.0, "Bader_charge_e": 1.39, "moment_muB": 0.0}, "over_the_lowest_form_eV": {"r²SCAN": 0.0}}], "lowest_form_over_the_lowest_state_of_Ti_here_eV": {"r²SCAN": 0.0, "PBEsol": 0.0, "RPBE": 0.0}}, {"defect": "Ti in place of Cu, with one Cu vacancy", "searched": {"PET-MAD": {"starts": 20, "forms": 7, "paths": 17}, "r²SCAN": {"forms": 7, "paths": 2, "further_tops_looked_at": 5}}, "forms": [{"form": "A", "Ti": {"neighbours_A": {"Cu": [2.57, 2.57, 2.57, 2.57, 2.57, 2.57, 2.57, 2.57, 2.58, 2.58, 2.58, 2.58]}, "next_atom_beyond_those_A": 3.56, "Voronoi_volume_A3": 12.1, "from_the_nearest_Cu_site_A": 0.0, "Bader_charge_e": 1.39, "moment_muB": 0.0}, "emptiest_Cu_site_before_it_was_emptied": {"neighbours_A": {"Cu": [2.53, 2.53, 2.53, 2.53, 2.53, 2.53, 2.53, 2.53, 2.53, 2.53, 2.53, 2.53]}, "next_atom_beyond_those_A": 3.58, "Voronoi_volume_A3": 11.4}, "nearest_atom_to_that_site_now_A": 2.48, "Ti_to_that_A": 6.69, "over_the_lowest_form_eV": {"r²SCAN": 0.0}}, {"form": "B", "Ti": {"neighbours_A": {"Cu": [2.52, 2.53, 2.53, 2.53, 2.56, 2.56, 2.63, 2.63, 2.63, 2.63, 2.67]}, "next_atom_beyond_those_A": 3.39, "Voronoi_volume_A3": 13.3, "from_the_nearest_Cu_site_A": 0.17, "Bader_charge_e": 1.39, "moment_muB": 0.0}, "emptiest_Cu_site_before_it_was_emptied": {"neighbours_A": {"Cu": [2.53, 2.53, 2.53, 2.53, 2.53, 2.53, 2.53, 2.53, 2.53, 2.53, 2.53, 2.53]}, "next_atom_beyond_those_A": 3.58, "Voronoi_volume_A3": 11.4}, "nearest_atom_to_that_site_now_A": 2.36, "Ti_to_that_A": 2.36, "over_the_lowest_form_eV": {"r²SCAN": 0.01}}, {"form": "C", "Ti": {"neighbours_A": {"Cu": [2.57, 2.57, 2.57, 2.57, 2.57, 2.57, 2.57, 2.57, 2.57, 2.57, 2.58, 2.58]}, "next_atom_beyond_those_A": 3.56, "Voronoi_volume_A3": 12.0, "from_the_nearest_Cu_site_A": 0.0, "Bader_charge_e": 1.38, "moment_muB": 0.0}, "emptiest_Cu_site_before_it_was_emptied": {"neighbours_A": {"Cu": [2.53, 2.53, 2.53, 2.53, 2.53, 2.53, 2.53, 2.53, 2.53, 2.53, 2.53, 2.53]}, "next_atom_beyond_those_A": 3.58, "Voronoi_volume_A3": 11.4}, "nearest_atom_to_that_site_now_A": 2.49, "Ti_to_that_A": 5.65, "over_the_lowest_form_eV": {"r²SCAN": 0.05}}, {"form": "D", "Ti": {"neighbours_A": {"Cu": [2.56, 2.56, 2.57, 2.57, 2.57, 2.57, 2.57, 2.57, 2.57, 2.57, 2.57, 2.57]}, "next_atom_beyond_those_A": 3.56, "Voronoi_volume_A3": 12.0, "from_the_nearest_Cu_site_A": 0.01, "Bader_charge_e": 1.38, "moment_muB": 0.0}, "emptiest_Cu_site_before_it_was_emptied": {"neighbours_A": {"Cu": [2.53, 2.53, 2.53, 2.53, 2.53, 2.53, 2.53, 2.53, 2.53, 2.53, 2.53, 2.53]}, "next_atom_beyond_those_A": 3.58, "Voronoi_volume_A3": 11.4}, "nearest_atom_to_that_site_now_A": 2.49, "Ti_to_that_A": 3.58, "over_the_lowest_form_eV": {"r²SCAN": 0.07}}], "lowest_form_over_the_lowest_state_of_Ti_here_eV": {"r²SCAN": 1.14, "PBEsol": 1.23, "RPBE": 0.98}, "main_hops": [{"hop": 1, "between_forms": ["B", "B"], "atoms_that_move_A": [["Ti", 2.19]], "Ti_at_the_top": {"neighbours_A": {"Cu": [2.41, 2.41, 2.41, 2.41, 2.75, 2.75, 2.75, 2.76]}, "next_atom_beyond_those_A": 3.28, "Voronoi_volume_A3": 14.9, "Bader_charge_e": 1.4, "moment_muB": 0.33}, "top_over_its_two_ends_eV": {"r²SCAN": [0.57, 0.57]}, "top_over_the_lowest_form_eV": {"r²SCAN": 0.57}}, {"hop": 2, "between_forms": ["D", "B"], "atoms_that_move_A": [["Cu", 2.42]], "Cu_at_the_top": {"neighbours_A": {"Cu": [2.33, 2.33, 2.35, 2.35, 2.67, 2.74, 2.76], "Ti": [2.69]}, "next_atom_beyond_those_A": 3.25, "Voronoi_volume_A3": 14.4, "Bader_charge_e": -0.02, "moment_muB": 0.0}, "top_over_its_two_ends_eV": {"r²SCAN": [0.67, 0.73]}, "top_over_the_lowest_form_eV": {"r²SCAN": 0.74}}], "lowest_route_in_any_direction": {"hops_in_a_repeat": 5, "repeat_A": 2.53, "highest_hop": 2, "migration_barrier_eV": {"r²SCAN": 0.74, "PBEsol": 0.74, "RPBE": 0.63}}}, {"defect": "Ti as an interstitial, or on a site beside an interstitial Cu atom", "not_calculated": "The learned potential put this defect's forms, and any routes that it found, over 1 eV above another's."}], "at_the_boundary": [{"defect": "Ti on a site", "searched": {"PET-MAD": {"starts": 27, "forms": 11}, "r²SCAN": {"forms": 1}}, "forms": [{"form": "A", "Ti": {"height_A": 2.0, "neighbours_A": {"Cu": [2.57, 2.57, 2.66, 2.67, 2.68, 2.69, 2.7, 2.7, 2.7, 2.7, 2.71, 2.71, 2.73]}, "next_atom_beyond_those_A": 3.62, "Voronoi_volume_A3": 13.2, "from_the_nearest_Cu_site_A": 0.02, "Bader_charge_e": 1.42, "moment_muB": -0.0}, "over_the_lowest_form_eV": {"r²SCAN": 0.0}}], "lowest_form_over_the_lowest_state_of_Ti_here_eV": {"r²SCAN": 0.0, "PBEsol": 0.0, "RPBE": 0.0}}, {"defect": "Ti in place of Cu, with one Cu vacancy", "searched": {"PET-MAD": {"starts": 275, "forms": 266, "paths": 528}, "r²SCAN": {"forms": 27, "paths": 17, "further_tops_looked_at": 10}}, "forms": [{"form": "A", "Ti": {"height_A": 1.98, "neighbours_A": {"Cu": [2.57, 2.58, 2.67, 2.69, 2.69, 2.7, 2.7, 2.7, 2.7, 2.71, 2.71, 2.72, 2.72]}, "next_atom_beyond_those_A": 3.62, "Voronoi_volume_A3": 13.3, "from_the_nearest_Cu_site_A": 0.04, "Bader_charge_e": 1.42, "moment_muB": -0.0}, "emptiest_Cu_site_before_it_was_emptied": {"height_A": 0.6, "neighbours_A": {"Cu": [2.43, 2.43, 2.44, 2.46, 2.47, 2.47, 2.53, 2.53, 2.53, 2.53, 2.74]}, "next_atom_beyond_those_A": 3.39, "Voronoi_volume_A3": 11.6}, "nearest_atom_to_that_site_now_A": 2.32, "Ti_to_that_A": 4.95, "over_the_lowest_form_eV": {"r²SCAN": 0.0}}, {"form": "B", "Ti": {"height_A": 2.0, "neighbours_A": {"Cu": [2.56, 2.57, 2.66, 2.67, 2.69, 2.7, 2.7, 2.7, 2.71, 2.71, 2.71, 2.72, 2.74]}, "next_atom_beyond_those_A": 3.6, "Voronoi_volume_A3": 13.3, "from_the_nearest_Cu_site_A": 0.06, "Bader_charge_e": 1.42, "moment_muB": -0.0}, "emptiest_Cu_site_before_it_was_emptied": {"height_A": 2.15, "neighbours_A": {"Cu": [2.44, 2.44, 2.45, 2.49, 2.49, 2.51, 2.51, 2.53, 2.53, 2.53, 2.53]}, "next_atom_beyond_those_A": 3.38, "Voronoi_volume_A3": 11.5}, "nearest_atom_to_that_site_now_A": 2.27, "Ti_to_that_A": 4.4, "over_the_lowest_form_eV": {"r²SCAN": 0.06}}, {"form": "C", "Ti": {"height_A": 2.01, "neighbours_A": {"Cu": [2.57, 2.57, 2.64, 2.65, 2.67, 2.68, 2.68, 2.68, 2.7, 2.7, 2.7, 2.71, 2.77]}, "next_atom_beyond_those_A": 3.6, "Voronoi_volume_A3": 13.1, "from_the_nearest_Cu_site_A": 0.02, "Bader_charge_e": 1.41, "moment_muB": -0.0}, "emptiest_Cu_site_before_it_was_emptied": {"height_A": 0.6, "neighbours_A": {"Cu": [2.43, 2.43, 2.44, 2.46, 2.47, 2.47, 2.53, 2.53, 2.53, 2.53, 2.74]}, "next_atom_beyond_those_A": 3.39, "Voronoi_volume_A3": 11.6}, "nearest_atom_to_that_site_now_A": 2.34, "Ti_to_that_A": 3.72, "over_the_lowest_form_eV": {"r²SCAN": 0.06}}, {"form": "D", "Ti": {"height_A": 1.06, "neighbours_A": {"Cu": [2.52, 2.52, 2.57, 2.57, 2.58, 2.58, 2.61, 2.61, 2.69, 2.87, 2.87, 3.15, 3.16]}, "next_atom_beyond_those_A": 3.66, "Voronoi_volume_A3": 13.9, "from_the_nearest_Cu_site_A": 0.35, "Bader_charge_e": 1.41, "moment_muB": -0.0}, "emptiest_Cu_site_before_it_was_emptied": {"height_A": 2.15, "neighbours_A": {"Cu": [2.44, 2.44, 2.45, 2.49, 2.49, 2.51, 2.51, 2.53, 2.53, 2.53, 2.53]}, "next_atom_beyond_those_A": 3.38, "Voronoi_volume_A3": 11.5}, "nearest_atom_to_that_site_now_A": 2.11, "Ti_to_that_A": 2.11, "over_the_lowest_form_eV": {"r²SCAN": 0.29}}, {"form": "E", "Ti": {"height_A": 1.99, "neighbours_A": {"Cu": [2.65, 2.66, 2.66, 2.67, 2.67, 2.68, 2.71, 2.73, 2.76, 2.78, 2.8, 2.8]}, "next_atom_beyond_those_A": 3.42, "Voronoi_volume_A3": 15.4, "from_the_nearest_Cu_site_A": 0.24, "Bader_charge_e": 1.43, "moment_muB": -0.0}, "emptiest_Cu_site_before_it_was_emptied": {"height_A": 2.01, "neighbours_A": {"Cu": [2.53, 2.53, 2.62, 2.64, 2.65, 2.65, 2.65, 2.65, 2.66, 2.66, 2.68, 2.68, 2.74]}, "next_atom_beyond_those_A": 3.64, "Voronoi_volume_A3": 12.6}, "nearest_atom_to_that_site_now_A": 2.29, "Ti_to_that_A": 2.29, "over_the_lowest_form_eV": {"r²SCAN": 0.3}}, {"form": "F", "Ti": {"height_A": 0.63, "neighbours_A": {"Cu": [2.42, 2.47, 2.49, 2.5, 2.53, 2.57, 2.6, 2.66, 2.72, 2.76]}, "next_atom_beyond_those_A": 3.24, "Voronoi_volume_A3": 13.6, "from_the_nearest_Cu_site_A": 0.24, "Bader_charge_e": 1.38, "moment_muB": 0.0}, "emptiest_Cu_site_before_it_was_emptied": {"height_A": 0.6, "neighbours_A": {"Cu": [2.43, 2.43, 2.44, 2.46, 2.47, 2.47, 2.53, 2.53, 2.53, 2.53, 2.74]}, "next_atom_beyond_those_A": 3.39, "Voronoi_volume_A3": 11.6}, "nearest_atom_to_that_site_now_A": 2.29, "Ti_to_that_A": 2.29, "over_the_lowest_form_eV": {"r²SCAN": 0.52}}, {"form": "G", "Ti": {"height_A": 1.97, "neighbours_A": {"Cu": [2.5, 2.5, 2.53, 2.53, 2.57, 2.57, 2.57, 2.66, 2.66, 2.67]}, "next_atom_beyond_those_A": 3.24, "Voronoi_volume_A3": 13.9, "from_the_nearest_Cu_site_A": 0.28, "Bader_charge_e": 1.4, "moment_muB": -0.0}, "emptiest_Cu_site_before_it_was_emptied": {"height_A": 1.02, "neighbours_A": {"Cu": [2.43, 2.43, 2.44, 2.5, 2.5, 2.53, 2.53, 2.62, 2.62, 2.65, 2.65, 2.68]}, "next_atom_beyond_those_A": 3.46, "Voronoi_volume_A3": 11.6}, "nearest_atom_to_that_site_now_A": 2.16, "Ti_to_that_A": 2.16, "over_the_lowest_form_eV": {"r²SCAN": 0.56}}, {"form": "H", "Ti": {"height_A": 0.62, "neighbours_A": {"Cu": [2.49, 2.49, 2.5, 2.5, 2.51, 2.54, 2.55, 2.57, 2.58, 2.58, 2.75]}, "next_atom_beyond_those_A": 3.41, "Voronoi_volume_A3": 12.2, "from_the_nearest_Cu_site_A": 0.04, "Bader_charge_e": 1.37, "moment_muB": 0.0}, "emptiest_Cu_site_before_it_was_emptied": {"height_A": 2.15, "neighbours_A": {"Cu": [2.44, 2.44, 2.45, 2.49, 2.49, 2.51, 2.51, 2.53, 2.53, 2.53, 2.53]}, "next_atom_beyond_those_A": 3.38, "Voronoi_volume_A3": 11.5}, "nearest_atom_to_that_site_now_A": 2.34, "Ti_to_that_A": 3.53, "over_the_lowest_form_eV": {"r²SCAN": 0.62}}], "lowest_form_over_the_lowest_state_of_Ti_here_eV": {"r²SCAN": 0.84, "PBEsol": 0.94, "RPBE": 0.73}, "main_hops": [{"hop": 1, "between_forms": ["E", "E"], "atoms_that_move_A": [["Ti", 2.05]], "Ti_at_the_top": {"height_A": 1.91, "neighbours_A": {"Cu": [2.52, 2.54, 2.58, 2.58, 2.86, 2.86, 2.86, 2.86, 2.86, 2.86]}, "next_atom_beyond_those_A": 3.38, "Voronoi_volume_A3": 16.7, "Bader_charge_e": 1.43, "moment_muB": 0.76}, "top_over_its_two_ends_eV": {"r²SCAN": [0.29, 0.29]}, "top_over_the_lowest_form_eV": {"r²SCAN": 0.59}}, {"hop": 2, "between_forms": ["E", "C"], "atoms_that_move_A": [["Cu", 2.72]], "Cu_at_the_top": {"height_A": 0.44, "neighbours_A": {"Cu": [2.37, 2.38, 2.39, 2.39, 2.61, 2.61, 2.78, 2.91], "Ti": [2.77]}, "next_atom_beyond_those_A": 3.06, "Voronoi_volume_A3": 14.4, "Bader_charge_e": -0.06, "moment_muB": -0.0}, "top_over_its_two_ends_eV": {"r²SCAN": [0.36, 0.6]}, "top_over_the_lowest_form_eV": {"r²SCAN": 0.66}}, {"hop": 3, "between_forms": ["G", "D"], "atoms_that_move_A": [["Ti", 1.84]], "Ti_at_the_top": {"height_A": 1.57, "neighbours_A": {"Cu": [2.44, 2.44, 2.46, 2.46, 2.65, 2.66, 2.82, 2.84, 2.84]}, "next_atom_beyond_those_A": 3.12, "Voronoi_volume_A3": 14.8, "Bader_charge_e": 1.4, "moment_muB": -0.0}, "top_over_its_two_ends_eV": {"r²SCAN": [0.15, 0.42]}, "top_over_the_lowest_form_eV": {"r²SCAN": 0.71}}, {"hop": 4, "between_forms": ["one that isn't listed", "F"], "atoms_that_move_A": [["Cu", 2.19]], "Cu_at_the_top": {"height_A": 0.28, "neighbours_A": {"Cu": [2.31, 2.34, 2.45, 2.46, 2.61, 2.73, 2.89]}, "next_atom_beyond_those_A": 2.97, "Voronoi_volume_A3": 14.6, "Bader_charge_e": 0.03, "moment_muB": -0.0}, "top_over_the_lowest_form_eV": {"r²SCAN": 1.04}}, {"hop": 5, "between_forms": ["one that isn't listed", "one that isn't listed"], "atoms_that_move_A": [["Cu", 2.16]], "Cu_at_the_top": {"height_A": 0.77, "neighbours_A": {"Cu": [2.29, 2.32, 2.53, 2.55, 2.6, 2.8, 2.8], "Ti": [2.79]}, "next_atom_beyond_those_A": 2.93, "Voronoi_volume_A3": 14.5, "Bader_charge_e": 0.0, "moment_muB": -0.0}, "top_over_the_lowest_form_eV": {"r²SCAN": 1.09}}, {"hop": 6, "between_forms": ["H", "F"], "atoms_that_move_A": [["Cu", 2.29]], "Cu_at_the_top": {"height_A": 1.42, "neighbours_A": {"Cu": [2.27, 2.37, 2.39]}, "next_atom_beyond_those_A": 2.69, "Voronoi_volume_A3": 14.8, "Bader_charge_e": 0.03, "moment_muB": 0.0}, "top_over_its_two_ends_eV": {"r²SCAN": [0.47, 0.57]}, "top_over_the_lowest_form_eV": {"r²SCAN": 1.09}}, {"hop": 7, "between_forms": ["one that isn't listed", "one that isn't listed"], "atoms_that_move_A": [["Cu", 2.44]], "Cu_at_the_top": {"height_A": 1.03, "neighbours_A": {"Cu": [2.32, 2.33, 2.37, 2.39, 2.55, 2.61, 2.61]}, "next_atom_beyond_those_A": 2.89, "Voronoi_volume_A3": 13.7, "Bader_charge_e": 0.05, "moment_muB": -0.0}, "top_over_the_lowest_form_eV": {"r²SCAN": 1.11}}], "lowest_route_along_[1-10]": {"hops_in_a_repeat": 5, "repeat_A": {"[1-10]": 2.53, "[22-1]": 0.0}, "highest_hop": 2, "migration_barrier_eV": {"r²SCAN": 0.66, "PBEsol": 0.7, "RPBE": 0.58}}, "lowest_route_along_[22-1]": {"hops_in_a_repeat": 32, "repeat_A": {"[1-10]": 2.53, "[22-1]": 10.73}, "highest_hop": 7, "migration_barrier_eV": {"r²SCAN": 1.11, "PBEsol": 1.09, "RPBE": 0.92}}}, {"defect": "Ti as an interstitial, or on a site beside an interstitial Cu atom", "searched": {"PET-MAD": {"starts": 168, "forms": 57, "paths": 420}, "r²SCAN": {"forms": 10, "paths": 10, "further_tops_looked_at": 8}}, "forms": [{"form": "A", "Ti": {"height_A": 1.97, "neighbours_A": {"Cu": [2.5, 2.53, 2.62, 2.67, 2.68, 2.71, 2.71, 2.72, 2.73, 2.75, 2.77, 2.82, 2.83]}, "next_atom_beyond_those_A": 3.55, "Voronoi_volume_A3": 13.4, "from_the_nearest_Cu_site_A": 0.05, "Bader_charge_e": 1.42, "moment_muB": 0.0}, "Cu_atom_farthest_off_a_site": {"height_A": 0.48, "neighbours_A": {"Cu": [2.18, 2.27, 2.27, 2.4, 2.4, 2.47, 2.52, 2.52, 2.65, 2.65, 2.89]}, "next_atom_beyond_those_A": 3.29, "Voronoi_volume_A3": 10.7, "from_the_nearest_Cu_site_A": 1.14}, "Ti_to_that_A": 5.05, "host_atoms_well_off_their_sites": 2, "over_the_lowest_form_eV": {"r²SCAN": 0.0}}, {"form": "B", "Ti": {"height_A": 2.05, "neighbours_A": {"Cu": [2.51, 2.51, 2.64, 2.67, 2.68, 2.68, 2.68, 2.68, 2.7, 2.7, 2.75, 2.75, 2.8]}, "next_atom_beyond_those_A": 3.57, "Voronoi_volume_A3": 13.1, "from_the_nearest_Cu_site_A": 0.04, "Bader_charge_e": 1.41, "moment_muB": -0.0}, "Cu_atom_farthest_off_a_site": {"height_A": 0.46, "neighbours_A": {"Cu": [2.19, 2.27, 2.27, 2.39, 2.4, 2.49, 2.5, 2.51, 2.69, 2.71, 2.87]}, "next_atom_beyond_those_A": 3.29, "Voronoi_volume_A3": 10.7, "from_the_nearest_Cu_site_A": 1.11}, "Ti_to_that_A": 6.16, "host_atoms_well_off_their_sites": 2, "over_the_lowest_form_eV": {"r²SCAN": 0.05}}, {"form": "C", "Ti": {"height_A": 2.19, "neighbours_A": {"Cu": [2.35, 2.49, 2.54, 2.54, 2.63, 2.64, 2.71, 2.72, 2.74, 2.79, 2.87, 2.88, 2.93]}, "next_atom_beyond_those_A": 3.29, "Voronoi_volume_A3": 13.0, "from_the_nearest_Cu_site_A": 0.33, "Bader_charge_e": 1.4, "moment_muB": -0.0}, "Cu_atom_farthest_off_a_site": {"height_A": 0.48, "neighbours_A": {"Cu": [2.17, 2.25, 2.27, 2.39, 2.43, 2.45, 2.48, 2.56, 2.59, 2.77, 2.86]}, "next_atom_beyond_those_A": 3.3, "Voronoi_volume_A3": 10.6, "from_the_nearest_Cu_site_A": 1.18}, "Ti_to_that_A": 3.89, "host_atoms_well_off_their_sites": 2, "over_the_lowest_form_eV": {"r²SCAN": 0.27}}, {"form": "D", "Ti": {"height_A": 1.2, "neighbours_A": {"Cu": [2.36, 2.45, 2.47, 2.5, 2.5, 2.52, 2.57, 2.58, 2.73, 2.73, 2.89, 2.89]}, "next_atom_beyond_those_A": 3.1, "Voronoi_volume_A3": 12.1, "from_the_nearest_Cu_site_A": 0.52, "Bader_charge_e": 1.37, "moment_muB": 0.0}, "Cu_atom_farthest_off_a_site": {"height_A": 0.88, "neighbours_A": {"Cu": [2.18, 2.22, 2.25, 2.34, 2.38, 2.51, 2.54, 2.58, 2.67]}, "next_atom_beyond_those_A": 2.88, "Voronoi_volume_A3": 10.7, "from_the_nearest_Cu_site_A": 1.16}, "Ti_to_that_A": 4.11, "host_atoms_well_off_their_sites": 2, "over_the_lowest_form_eV": {"r²SCAN": 0.58}}], "lowest_form_over_the_lowest_state_of_Ti_here_eV": {"r²SCAN": 1.74, "PBEsol": 1.82, "RPBE": 1.54}, "main_hops": [{"hop": 1, "between_forms": ["one that isn't listed", "one that isn't listed"], "atoms_that_move_A": [["Cu", 1.4], ["Cu", 1.4], ["Cu", 1.32], ["Cu", 1.32], ["Cu", 0.84], ["Cu", 0.84]], "Cu_at_the_top": {"height_A": 1.02, "neighbours_A": {"Cu": [2.25, 2.29, 2.37, 2.44, 2.47, 2.48, 2.48, 2.48, 2.5]}, "next_atom_beyond_those_A": 3.0, "Voronoi_volume_A3": 11.5, "Bader_charge_e": -0.11, "moment_muB": 0.01}, "top_over_the_lowest_form_eV": {"r²SCAN": 0.39}}, {"hop": 2, "between_forms": ["A", "C"], "atoms_that_move_A": [["Cu", 2.33], ["Ti", 2.32], ["Cu", 2.01], ["Cu", 1.78], ["Cu", 1.03], ["Cu", 0.95]], "Ti_at_the_top": {"height_A": 1.93, "neighbours_A": {"Cu": [2.45, 2.45, 2.58, 2.6, 2.61, 2.68, 2.7, 2.72, 2.73, 2.92, 2.94, 3.02]}, "next_atom_beyond_those_A": 3.36, "Voronoi_volume_A3": 13.7, "Bader_charge_e": 1.4, "moment_muB": 0.32}, "top_over_its_two_ends_eV": {"r²SCAN": [0.46, 0.19]}, "top_over_the_lowest_form_eV": {"r²SCAN": 0.46}}, {"hop": 3, "between_forms": ["one that isn't listed", "one that isn't listed"], "atoms_that_move_A": [["Cu", 2.6], ["Ti", 1.34], ["Cu", 1.21]], "Ti_at_the_top": {"height_A": 0.57, "neighbours_A": {"Cu": [2.27, 2.38, 2.4, 2.41, 2.44, 2.57, 2.6, 2.64, 2.64, 2.66, 2.89]}, "next_atom_beyond_those_A": 3.09, "Voronoi_volume_A3": 11.5, "Bader_charge_e": 1.32, "moment_muB": 0.0}, "top_over_the_lowest_form_eV": {"r²SCAN": 1.15}}, {"hop": 4, "between_forms": ["D", "C"], "atoms_that_move_A": [["Cu", 2.18], ["Ti", 2.1], ["Cu", 1.82], ["Cu", 1.34], ["Cu", 1.01], ["Cu", 0.82]], "Ti_at_the_top": {"height_A": 1.55, "neighbours_A": {"Cu": [2.27, 2.32, 2.33, 2.5, 2.54, 2.61, 2.65, 2.66, 2.66, 2.76]}, "next_atom_beyond_those_A": 3.03, "Voronoi_volume_A3": 11.9, "Bader_charge_e": 1.31, "moment_muB": 0.0}, "top_over_its_two_ends_eV": {"r²SCAN": [0.69, 1.0]}, "top_over_the_lowest_form_eV": {"r²SCAN": 1.27}}], "lowest_route_along_[1-10]": {"hops_in_a_repeat": 5, "repeat_A": {"[1-10]": 2.53, "[22-1]": 0.0}, "highest_hop": 2, "migration_barrier_eV": {"r²SCAN": 0.46, "PBEsol": 0.5, "RPBE": 0.42}}, "lowest_route_along_[22-1]": {"hops_in_a_repeat": 14, "repeat_A": {"[1-10]": 2.53, "[22-1]": 10.73}, "highest_hop": 4, "migration_barrier_eV": {"r²SCAN": 1.27, "PBEsol": 1.25, "RPBE": 1.09}}}], "result": {"in the perfect crystal": {"carried_in_r²SCAN_by": "Ti in place of Cu, with one Cu vacancy", "activation_energy_eV": {"r²SCAN": 1.87, "PBEsol": 1.97, "RPBE": 1.62}}, "along [1-10]": {"carried_in_r²SCAN_by": "Ti in place of Cu, with one Cu vacancy", "activation_energy_eV": {"r²SCAN": 1.5, "PBEsol": 1.64, "RPBE": 1.31}}, "along [22-1]": {"carried_in_r²SCAN_by": "Ti in place of Cu, with one Cu vacancy", "activation_energy_eV": {"r²SCAN": 1.95, "PBEsol": 2.03, "RPBE": 1.65}}, "segregation_energy_eV_negative_if_bound": {"r²SCAN": -0.42, "PBEsol": -0.41, "RPBE": -0.33}, "easiest_top_over_the_lowest_state_in_the_perfect_crystal_eV": {"r²SCAN": 1.08, "PBEsol": 1.23, "RPBE": 0.98}, "easiest_direction_less_the_perfect_crystal_eV": {"r²SCAN": -0.37, "PBEsol": -0.33, "RPBE": -0.31}, "agreement": "The methods agree on the sign. In r²SCAN, PBEsol and RPBE the activation energy is lower along the boundary. They span 0.06 eV, or 16% of the largest.", "with_the_segregation_energy_counted": {"about": "That difference plus the segregation energy is the change in the activation energy of the flux of Ti, while it's dilute and in equilibrium with the perfect crystal. A strongly bound one soon fills its sites, and then gains less.", "easiest_direction_less_the_perfect_crystal_eV": {"r²SCAN": -0.79, "PBEsol": -0.75, "RPBE": -0.64}, "agreement": "The methods agree on the sign. In r²SCAN, PBEsol and RPBE that flux has a lower activation energy along the boundary. They span 0.15 eV, or 19% of the largest."}, "log10_rates": {"about": "The common logarithm of (kT/h) exp(−E/kT), per second, with that activation energy as E. The prefactor is assumed, and entropies and correlation are left out, so it may be off by a few powers of ten.", "at_100_C": {"easiest direction": {"r²SCAN": -7.4, "PBEsol": -9.3, "RPBE": -4.8, "spread": 4.5}, "perfect crystal": {"r²SCAN": -12.4, "PBEsol": -13.7, "RPBE": -9.0, "spread": 4.7}}, "at_400_C": {"easiest direction": {"r²SCAN": 1.9, "PBEsol": 0.9, "RPBE": 3.3, "spread": 2.4}, "perfect crystal": {"r²SCAN": -0.9, "PBEsol": -1.6, "RPBE": 1.0, "spread": 2.6}}}}, "structures": {"of": "Ti in place of Cu, with one Cu vacancy, at the boundary, relaxed in r²SCAN", "cell_A": [[10.1135, 0.0, 0.0], [5.0567, 10.727, 0.0], [0.0, 0.0, 22.9923]], "boundary_at_z_A": 11.5, "symbols": "Cu Cu Cu Cu Cu Cu Cu Cu Cu Cu Cu Cu Cu Cu Cu Cu Cu Cu Cu Cu Cu Cu Cu Cu Cu Cu Cu Cu Cu Cu Cu Cu Cu Cu Cu Cu Cu Cu Cu Cu Cu Cu Cu Cu Cu Cu Cu Cu Cu Cu Cu Cu Cu Cu Cu Cu Cu Cu Cu Cu Cu Cu Cu Cu Cu Cu Cu Cu Cu Cu Cu Cu Cu Cu Cu Cu Cu Cu Cu Cu Cu Cu Cu Cu Cu Cu Cu Cu Cu Cu Cu Cu Cu Cu Cu Cu Cu Cu Cu Cu Cu Cu Cu Cu Cu Cu Cu Cu Cu Cu Cu Cu Cu Cu Cu Cu Cu Cu Cu Cu Cu Cu Cu Cu Cu Cu Cu Cu Cu Cu Cu Cu Cu Cu Cu Cu Cu Cu Cu Cu Cu Cu Cu Cu Cu Cu Cu Cu Cu Cu Cu Cu Cu Cu Cu Cu Cu Cu Cu Cu Cu Cu Cu Cu Cu Cu Cu Cu Cu Cu Cu Cu Cu Cu Cu Cu Cu Cu Cu Cu Cu Cu Cu Cu Cu Cu Cu Cu Cu Cu Cu Cu Cu Cu Cu Cu Cu Cu Cu Cu Cu Cu Cu Cu Cu Cu Cu Cu Cu Cu Cu Cu Cu Cu Ti", "lowest_form_A": [[0.63, 7.99, 0.04], [0.63, 4.64, 0.6], [0.63, 0.58, 1.02], [1.9, 6.6, 1.58], [0.63, 1.24, 21.41], [1.9, 5.94, 21.98], [1.9, 10.0, 22.39], [1.9, 2.62, 22.96], [3.16, 7.99, 0.04], [3.16, 4.64, 0.6], [3.16, 0.58, 1.02], [4.42, 6.6, 1.58], [3.16, 1.24, 21.41], [4.42, 5.94, 21.98], [4.42, 10.0, 22.39], [4.42, 2.62, 22.96], [5.69, 7.99, 0.04], [5.69, 4.64, 0.6], [5.69, 0.58, 1.02], [6.95, 6.6, 1.58], [5.69, 1.24, 21.41], [6.95, 5.94, 21.98], [6.95, 10.0, 22.39], [6.95, 2.62, 22.96], [8.22, 7.99, 0.04], [8.22, 4.64, 0.6], [8.22, 0.58, 1.02], [9.48, 6.6, 1.58], [8.22, 1.24, 21.41], [9.48, 5.94, 21.98], [9.48, 10.0, 22.39], [9.48, 2.62, 22.96], [1.9, 9.21, 2.02], [0.63, 2.74, 2.15], [0.63, 5.03, 3.03], [1.9, 0.83, 3.16], [0.63, 7.46, 3.58], [1.9, 3.26, 4.22], [0.63, 9.75, 4.31], [1.9, 5.72, 5.05], [0.63, 1.4, 5.25], [1.9, 8.03, 5.75], [0.63, 3.94, 6.25], [1.89, 10.35, 6.46], [0.63, 6.31, 7.18], [1.9, 2.07, 7.28], [0.62, 8.62, 7.92], [1.91, 4.47, 8.34], [0.63, 0.3, 8.45], [0.64, 2.58, 9.36], [1.88, 9.53, 9.93], [0.64, 4.71, 10.52], [0.64, 0.67, 10.88], [0.64, 8.16, 11.51], [1.91, 2.66, 11.56], [1.91, 6.1, 12.12], [1.86, 10.24, 12.48], [0.64, 4.12, 13.07], [0.64, 1.52, 13.54], [1.9, 8.02, 13.65], [1.91, 5.7, 14.52], [0.64, 9.92, 14.65], [1.9, 3.27, 15.07], [0.63, 7.47, 15.71], [1.9, 0.97, 15.81], [0.63, 5.0, 16.53], [1.9, 9.32, 16.74], [0.63, 2.69, 17.24], [1.9, 6.77, 17.74], [0.63, 0.37, 17.95], [1.9, 4.4, 18.68], [0.63, 8.63, 18.77], [1.9, 2.11, 19.42], [0.63, 6.2, 19.83], [1.9, 10.4, 19.97], [1.9, 8.11, 20.85], [0.63, 3.85, 20.98], [4.42, 9.21, 2.02], [3.16, 2.74, 2.14], [3.16, 5.03, 3.02], [4.43, 0.83, 3.16], [3.16, 7.46, 3.58], [4.42, 3.25, 4.22], [3.16, 9.75, 4.31], [4.43, 5.72, 5.03], [3.16, 1.41, 5.25], [4.43, 8.03, 5.74], [3.17, 3.94, 6.25], [4.43, 10.35, 6.44], [3.18, 6.3, 7.19], [4.43, 2.09, 7.3], [3.17, 8.62, 7.9], [4.43, 4.49, 8.37], [3.17, 0.3, 8.45], [3.18, 2.57, 9.37], [4.48, 6.84, 9.5], [4.42, 9.45, 9.89], [3.18, 4.7, 10.53], [3.17, 0.66, 10.85], [3.16, 8.18, 11.52], [4.46, 2.58, 11.58], [4.42, 6.11, 12.07], [4.43, 10.17, 12.54], [3.18, 4.11, 13.07], [3.17, 1.51, 13.54], [4.44, 7.99, 13.66], [4.43, 5.69, 14.5], [3.16, 9.9, 14.65], [4.43, 3.27, 15.08], [3.17, 7.47, 15.72], [4.42, 0.97, 15.83], [3.17, 5.0, 16.54], [4.42, 9.32, 16.74], [3.16, 2.69, 17.25], [4.43, 6.77, 17.74], [3.16, 0.37, 17.95], [4.43, 4.4, 18.69], [3.16, 8.63, 18.76], [4.42, 2.11, 19.42], [3.16, 6.2, 19.83], [4.43, 10.4, 19.97], [4.42, 8.11, 20.84], [3.16, 3.85, 20.98], [6.95, 9.21, 2.01], [5.69, 2.74, 2.15], [5.69, 5.03, 3.02], [6.95, 0.83, 3.16], [5.69, 7.46, 3.58], [6.95, 3.26, 4.23], [5.69, 9.75, 4.3], [6.96, 5.72, 5.04], [5.69, 1.41, 5.26], [6.96, 8.02, 5.74], [5.69, 3.94, 6.25], [6.95, 10.33, 6.44], [5.7, 6.3, 7.19], [6.94, 2.09, 7.3], [5.7, 8.59, 7.9], [6.95, 4.49, 8.37], [5.68, 0.31, 8.5], [5.69, 2.52, 9.43], [6.96, 6.84, 9.51], [6.96, 9.46, 9.89], [5.7, 4.69, 10.53], [5.7, 8.14, 11.48], [6.94, 2.6, 11.58], [6.96, 6.1, 12.09], [6.97, 10.16, 12.52], [5.69, 4.11, 13.05], [5.7, 1.53, 13.59], [6.96, 7.98, 13.65], [6.96, 5.69, 14.5], [5.7, 9.9, 14.66], [6.96, 3.27, 15.08], [5.7, 7.46, 15.73], [6.96, 0.97, 15.83], [5.7, 5.0, 16.53], [6.96, 9.32, 16.74], [5.69, 2.69, 17.25], [6.96, 6.77, 17.75], [5.69, 0.37, 17.96], [6.96, 4.4, 18.68], [5.69, 8.63, 18.76], [6.95, 2.11, 19.42], [5.69, 6.2, 19.83], [6.95, 10.4, 19.97], [6.95, 8.11, 20.85], [5.69, 3.85, 20.98], [9.48, 9.21, 2.02], [8.22, 2.74, 2.15], [8.22, 5.03, 3.02], [9.48, 0.83, 3.16], [8.22, 7.46, 3.58], [9.48, 3.25, 4.23], [8.22, 9.75, 4.3], [9.48, 5.72, 5.04], [8.21, 1.4, 5.26], [9.48, 8.03, 5.75], [8.22, 3.94, 6.26], [9.48, 10.35, 6.45], [8.21, 6.3, 7.2], [9.48, 2.09, 7.28], [8.22, 8.6, 7.91], [9.49, 4.51, 8.36], [8.21, 0.31, 8.46], [8.21, 2.59, 9.37], [9.44, 6.86, 9.5], [9.5, 9.47, 9.91], [8.22, 4.73, 10.51], [8.25, 0.69, 10.86], [8.22, 8.14, 11.48], [9.49, 2.68, 11.56], [9.5, 6.11, 12.07], [9.52, 10.23, 12.48], [8.22, 4.12, 13.05], [8.22, 1.51, 13.53], [9.48, 8.02, 13.64], [9.49, 5.7, 14.5], [8.23, 9.91, 14.66], [9.48, 3.27, 15.07], [8.22, 7.46, 15.72], [9.48, 0.97, 15.81], [8.22, 5.0, 16.53], [9.49, 9.32, 16.74], [8.22, 2.69, 17.25], [9.48, 6.78, 17.74], [8.22, 0.37, 17.95], [9.48, 4.4, 18.68], [8.22, 8.63, 18.77], [9.48, 2.11, 19.42], [8.22, 6.2, 19.83], [9.48, 10.4, 19.97], [9.48, 8.11, 20.85], [8.22, 3.85, 20.98], [1.91, 6.87, 9.52]], "top_of_the_easiest_route_A": [[0.63, 7.99, 0.04], [0.63, 4.64, 0.6], [0.63, 0.58, 1.02], [1.9, 6.6, 1.58], [0.63, 1.24, 21.41], [1.9, 5.94, 21.98], [1.9, 10.0, 22.39], [1.9, 2.62, 22.96], [3.16, 7.99, 0.04], [3.16, 4.64, 0.6], [3.16, 0.58, 1.02], [4.42, 6.6, 1.58], [3.16, 1.24, 21.41], [4.42, 5.94, 21.98], [4.42, 10.0, 22.39], [4.42, 2.62, 22.96], [5.69, 7.99, 0.04], [5.69, 4.64, 0.6], [5.69, 0.58, 1.02], [6.95, 6.6, 1.58], [5.69, 1.24, 21.41], [6.95, 5.94, 21.98], [6.95, 10.0, 22.39], [6.95, 2.62, 22.96], [8.22, 7.99, 0.04], [8.22, 4.64, 0.6], [8.22, 0.58, 1.02], [9.48, 6.6, 1.58], [8.22, 1.24, 21.41], [9.48, 5.94, 21.98], [9.48, 10.0, 22.39], [9.48, 2.62, 22.96], [1.9, 9.21, 2.01], [0.63, 2.74, 2.15], [0.62, 5.03, 3.02], [1.9, 0.84, 3.16], [0.63, 7.45, 3.57], [1.9, 3.27, 4.23], [0.63, 9.75, 4.28], [1.89, 5.71, 5.02], [0.64, 1.42, 5.24], [1.89, 8.02, 5.71], [0.64, 3.94, 6.26], [1.9, 10.35, 6.41], [0.64, 6.28, 7.2], [1.9, 2.07, 7.28], [0.63, 8.58, 7.87], [1.92, 4.47, 8.37], [0.63, 0.29, 8.44], [0.65, 2.56, 9.4], [1.9, 9.46, 9.81], [0.67, 4.75, 10.54], [0.62, 0.58, 10.85], [0.66, 8.17, 11.49], [1.9, 2.57, 11.6], [2.1, 6.16, 12.1], [1.87, 10.29, 12.63], [0.66, 4.16, 13.04], [0.64, 1.57, 13.61], [1.87, 8.02, 13.68], [1.9, 5.71, 14.51], [0.62, 9.91, 14.72], [1.9, 3.29, 15.09], [0.63, 7.47, 15.74], [1.9, 0.98, 15.84], [0.63, 5.01, 16.54], [1.9, 9.31, 16.78], [0.63, 2.7, 17.25], [1.9, 6.78, 17.75], [0.63, 0.38, 17.96], [1.9, 4.41, 18.68], [0.63, 8.62, 18.79], [1.9, 2.12, 19.42], [0.63, 6.2, 19.84], [1.89, 10.4, 19.97], [1.89, 8.11, 20.86], [0.63, 3.85, 20.98], [4.42, 9.21, 2.01], [3.16, 2.74, 2.15], [3.16, 5.03, 3.02], [4.43, 0.84, 3.16], [3.16, 7.45, 3.57], [4.43, 3.26, 4.24], [3.16, 9.75, 4.29], [4.44, 5.71, 5.01], [3.16, 1.41, 5.24], [4.44, 8.03, 5.7], [3.17, 3.95, 6.27], [4.44, 10.36, 6.4], [3.17, 6.3, 7.11], [4.42, 2.09, 7.27], [3.17, 8.63, 7.79], [4.42, 4.59, 8.44], [3.17, 0.28, 8.41], [3.17, 2.53, 9.36], [4.42, 9.31, 9.8], [3.17, 4.56, 10.61], [3.17, 0.6, 10.84], [3.12, 8.43, 11.61], [4.43, 2.57, 11.6], [4.46, 6.53, 11.06], [4.43, 10.3, 12.66], [3.17, 4.09, 13.07], [3.18, 1.54, 13.61], [4.44, 7.95, 13.6], [4.42, 5.7, 14.43], [3.16, 9.87, 14.71], [4.43, 3.3, 15.08], [3.18, 7.46, 15.7], [4.43, 1.0, 15.85], [3.17, 5.02, 16.52], [4.43, 9.31, 16.78], [3.16, 2.7, 17.25], [4.43, 6.79, 17.75], [3.16, 0.38, 17.96], [4.43, 4.41, 18.67], [3.16, 8.62, 18.79], [4.43, 2.12, 19.42], [3.16, 6.2, 19.84], [4.42, 10.4, 19.97], [4.42, 8.11, 20.86], [3.16, 3.85, 20.98], [6.95, 9.21, 2.0], [5.69, 2.74, 2.15], [5.7, 5.03, 3.01], [6.95, 0.84, 3.16], [5.69, 7.46, 3.56], [6.95, 3.26, 4.24], [5.69, 9.75, 4.28], [6.96, 5.71, 5.04], [5.69, 1.41, 5.25], [6.97, 8.02, 5.71], [5.68, 3.96, 6.29], [6.96, 10.34, 6.4], [5.69, 6.3, 7.16], [6.96, 2.1, 7.29], [5.71, 8.61, 7.82], [6.95, 4.51, 8.39], [5.68, 0.3, 8.41], [5.68, 2.55, 9.36], [6.77, 6.85, 9.55], [6.97, 9.42, 9.81], [5.74, 4.58, 10.59], [5.7, 0.62, 10.84], [5.75, 8.43, 11.6], [6.97, 2.59, 11.6], [6.84, 6.18, 12.06], [6.99, 10.29, 12.63], [5.69, 4.12, 13.05], [5.69, 1.54, 13.61], [6.99, 8.02, 13.67], [6.95, 5.71, 14.48], [5.7, 9.88, 14.72], [6.96, 3.3, 15.08], [5.68, 7.46, 15.7], [6.96, 0.98, 15.84], [5.69, 5.02, 16.51], [6.95, 9.31, 16.78], [5.7, 2.71, 17.25], [6.95, 6.78, 17.75], [5.69, 0.38, 17.96], [6.95, 4.41, 18.68], [5.69, 8.62, 18.79], [6.96, 2.12, 19.42], [5.69, 6.2, 19.84], [6.95, 10.4, 19.97], [6.95, 8.11, 20.86], [5.69, 3.85, 20.98], [9.48, 9.21, 2.0], [8.22, 2.74, 2.15], [8.22, 5.03, 3.02], [9.48, 0.84, 3.16], [8.22, 7.45, 3.57], [9.48, 3.26, 4.23], [8.22, 9.75, 4.28], [9.48, 5.7, 5.04], [8.22, 1.42, 5.26], [9.48, 8.01, 5.73], [8.22, 3.94, 6.28], [9.48, 10.33, 6.4], [8.21, 6.29, 7.21], [9.49, 2.1, 7.3], [8.22, 8.57, 7.87], [9.5, 4.5, 8.39], [8.23, 0.3, 8.44], [8.22, 2.58, 9.4], [9.49, 6.85, 9.5], [9.5, 9.42, 9.85], [8.22, 4.77, 10.54], [8.24, 0.6, 10.86], [8.23, 8.17, 11.49], [9.49, 2.63, 11.59], [9.53, 6.14, 12.08], [9.49, 10.21, 12.58], [8.22, 4.17, 13.03], [8.22, 1.56, 13.6], [9.48, 8.01, 13.66], [9.48, 5.71, 14.5], [8.23, 9.91, 14.72], [9.49, 3.29, 15.07], [8.22, 7.47, 15.74], [9.48, 0.98, 15.83], [8.21, 5.01, 16.53], [9.48, 9.32, 16.78], [8.22, 2.7, 17.25], [9.48, 6.78, 17.76], [8.22, 0.38, 17.96], [9.48, 4.41, 18.69], [8.22, 8.62, 18.79], [9.48, 2.11, 19.42], [8.22, 6.2, 19.84], [9.48, 10.4, 19.97], [9.48, 8.11, 20.85], [8.22, 3.85, 20.98], [2.17, 6.85, 9.53]]}, "notes_on_the_results": {"doubts": ["For Ti as an interstitial, or on a site beside an interstitial Cu atom, at the boundary: the host can rebuild around it into a structure that is 0.12 eV lower in r²SCAN, at the relaxations' settings. That was set aside, so its forms here are only metastable, and a route through rebuilt ones might have a lower top.", "For Ti as an interstitial, or on a site beside an interstitial Cu atom, at the boundary: its highest hop along [1-10] moves 6 atoms at once, by 10.4 Å in all, in a cell only 10.1 Å wide, so its barrier may depend on that width.", "For Ti as an interstitial, or on a site beside an interstitial Cu atom, at the boundary: its highest hop along [22-1] moves 6 atoms at once, by 9.3 Å in all, in a cell only 10.1 Å wide, so its barrier may depend on that width."]}, "run_times": ["search for forms and paths on the learned potential PET-MAD, 20 runs (107 to 217 atoms): 2 to 3,021 s each on 8 vCPUs (AMD EPYC, Intel Xeon).", "search for forms and paths on the learned potential PET-MAD, 2 runs (215 to 217 atoms): 3,868 to 7,650 s each on 16 vCPUs (AMD EPYC).", "force constants on the learned potential PET-MAD, from which DFT's optimiser starts, 49 runs (215 to 217 atoms): 58 to 253 s each on 8 vCPUs (AMD EPYC, Intel Xeon).", "r²SCAN relaxations of forms, paths and saddles in the DFT code, 53 runs (215 to 217 atoms): 23 to 272 s each on one H100.", "r²SCAN single point, with a search for lower electronic states, in the DFT code, 30 runs (107 to 217 atoms): 27 to 90 s each on one H100.", "PBEsol stresses of the perfect crystal, for its lattice, in the DFT code (1 atoms): 4 s on 16 vCPUs (AMD EPYC).", "PBEsol single point, with a search for lower electronic states, in the DFT code, 14 runs (107 to 217 atoms): 21 to 48 s each on one H100.", "RPBE stresses of the perfect crystal, for its lattice, in the DFT code (1 atoms): 5 s on 16 vCPUs (AMD EPYC).", "RPBE single point, with a search for lower electronic states, in the DFT code, 14 runs (107 to 217 atoms): 21 to 69 s each on one H100.", "r²SCAN single point, with a search for lower electronic states, in the DFT code (216 atoms): 57 s on one H200.", "PBEsol single point, with a search for lower electronic states, in the DFT code (216 atoms): 32 s on one H200.", "RPBE single point, with a search for lower electronic states, in the DFT code (216 atoms): 31 s on one H200.", "r²SCAN relaxations of forms, paths and saddles in the DFT code, 12 runs (107 to 108 atoms): 187 to 1,778 s each on 8 vCPUs (AMD EPYC, AMD EPYC 9755).", "r²SCAN single point, with a search for lower electronic states, in the DFT code, 2 runs (108 atoms): 371 to 647 s each on 16 vCPUs (AMD EPYC, Intel Xeon 6975P-C).", "PBEsol single point, with a search for lower electronic states, in the DFT code (108 atoms): 311 s on 8 vCPUs (AMD EPYC).", "RPBE single point, with a search for lower electronic states, in the DFT code (108 atoms): 339 s on 8 vCPUs (AMD EPYC)."]}